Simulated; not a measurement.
{"formula": "FeNi12Zn3", "space_group": "P4/mmm", "property": "plasma frequency and Fermi velocity", "method": {"name": "r²SCAN", "program": "The DFT code and BoltzTraP2 26.3.1", "known_error": "In our tests on 28 metals, its plasma frequencies missed the measured ones by 13% in the median and were mostly too high, most of all in the magnets Fe and FeSn, at 1.7 and 2.6 times the measured."}, "notes": ["BoltzTraP2 interpolated the bands from 1890 irreducible k-points. The sums over the Fermi surface are at 300 K, without spin–orbit coupling. The plasma frequency is Drude's, unscreened. All electrons are taken to have one mean free path λ, which isn't calculated. Correlations that make electrons heavier are left out.", "These are the figures of the magnetic order that is given, and can change much with that order.", "The remaining notes are on the crystal's structure and ground state.", "r²SCAN puts the magnetic metals Cr, Fe and Co too low in energy beside many of their compounds, so one that has been made can seem unstable, most of all where that element is among its competing phases.", "r²SCAN can give a metal moments that are too large, or that the real one lacks, and can choose the wrong order."], "caution": "The crystal's structure or ground state is in some doubt; see the notes after the results.", "values": {"plasma_frequency_eV": 4.86, "rms_fermi_velocity_1e5_m_per_s": 3.83, "resistivity_times_mean_free_path_1e-16_ohm_m2": 10.2, "lowest_plasma_frequency_eV": 4.44, "highest_plasma_frequency_eV": 5.06, "resistivity_times_mean_free_path_along_best_axis_1e-16_ohm_m2": 9.27, "resistivity_times_mean_free_path_along_worst_axis_1e-16_ohm_m2": 12.7, "spin_polarisation_of_current_percent": 52}, "structure": {"cell": {"a": 3.53, "c": 14.08}, "sites": [["Fe", "1a", 0, 0, 0], ["Ni", "1c", 0.5, 0.5, 0], ["Ni", "1d", 0.5, 0.5, 0.5], ["Ni", "2h", 0.5, 0.5, 0.2489], ["Ni", "4i", 0, 0.5, 0.1224], ["Ni", "4i", 0, 0.5, 0.3745], ["Zn", "1b", 0, 0, 0.5], ["Zn", "2g", 0, 0, 0.2495]], "relaxed_in": "r²SCAN", "starting_structure": "a calculated one from the Alexandria database"}, "ground_state": {"method": "r²SCAN", "program": "dft", "energy_above_hull_meV_per_atom": 14, "magnetic_order": "ferromagnetic", "kind_of_order_is_decided_in_this_method": false}, "notes_on_the_results": {"notes": ["The plasma frequency is 5.06 eV in the ab plane and 4.44 along c, with a root mean square of 4.86.", "The resistivity times λ is 9.27 × 10⁻¹⁶ Ω m² in the ab plane and 12.7 along c, with a harmonic mean of 10.2.", "The mean plasma frequency is 4.24 eV for the majority spin and 2.38 eV for the minority spin, which add in squares. In these sums the two spins have 0.17 and 0.50 states per eV and atom, with root-mean-square velocities of 6.62 and 2.17 × 10⁵ m/s. With one relaxation time, the current's spin polarisation is 52%, in favour of the majority spin.", "The remaining notes are on the crystal's structure and ground state.", "The magnetic order is undecided, since the lowest states are too close to rank with confidence."]}, "run_times": {"this_property": ["r²SCAN single point with band energies, 22 runs (16 atoms, 1,176 k-points, spin-polarised): from 41 s (bands at 154 k-points) to 3.4 min (bands at 270 k-points) on 16 vCPUs, summing to 25 min.", "BoltzTraP2, band interpolation and Boltzmann transport, 5 runs (16 atoms): from 29 s (33 bands, 128 irreducible k-points) to 78 s (33 bands, 1,890 irreducible k-points) on 4 vCPUs (AMD EPYC), summing to 3.5 min.", "Together these used 7.0 vCPU-hours."]}}